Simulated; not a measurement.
{"formula": "AgAsO3", "space_group": "R-3", "property": "elastic stiffness", "method": {"name": "r²SCAN, from the stresses under strains of about 1% with the atoms relaxed, at 0 K", "program": "dft", "known_error": "In our tests of r²SCAN on semiconductors and insulators without moments, the bulk modulus was typically 6% from the measured one (167 crystals), and the shear modulus 4%, mostly too high (57)."}, "notes": ["The constants are the independent ones, in Voigt's notation, with x along a and y in the plane of a and b.", "The first three moduli are a polycrystal's, as Hill's means of Reuss's and Voigt's bounds, and they give the sound speeds and the Debye temperature. The hydrostatic bulk modulus is a single crystal's, in the limit of zero pressure. The minimum conductivity is Cahill's estimate of what vibrations alone would carry in the same solid fully disordered, at high temperature, and isn't the crystal's.", "An elastically stable crystal can still have unstable vibrations.", "The remaining notes are on the crystal's structure and ground state.", "r²SCAN puts Cu's and Ag's filled d levels too high, so such a compound's gap is typically 0.8 to 1.5 eV too narrow, and can close."], "caution": "Some of these results are doubtful; see the notes after them.", "structure": {"cell": {"a": 4.899, "c": 17.199}, "sites": [["Ag", "6c", 0, 0, 0.1451], ["As", "6c", 0, 0, 0.3355], ["O", "18f", 0.0034, 0.3855, 0.9397]], "relaxed_in": "r²SCAN", "starting_structure": "a calculated one from the Materials Project"}, "values": {"bulk_modulus_GPa": 128, "shear_modulus_GPa": 31.9, "young_modulus_GPa": 88.3, "poisson_ratio": 0.39, "elastically_stable": true, "elastic_constants_GPa": {"C11": 258, "C12": 113, "C13": 66.4, "C33": 179, "C44": 8.6, "C14": 8.7, "C15": 2.9}, "density_g_per_cm3": 6.43, "hydrostatic_bulk_modulus_GPa": 124, "bulk_modulus_bounds_GPa": [124, 132], "shear_modulus_bounds_GPa": [16.0, 47.8], "universal_anisotropy_index": 10, "bulk_over_shear_modulus": 4.02, "young_moduli_along_x_y_z_GPa": [180, 180, 155], "linear_compressibilities_along_x_y_z_per_TPa": [1.96, 1.96, 4.13], "longitudinal_sound_speed_km_per_s": 5.15, "transverse_sound_speed_km_per_s": 2.23, "mean_sound_speed_km_per_s": 2.52, "debye_temperature_K": 328, "minimum_lattice_thermal_conductivity_W_per_m_K": 1.0}, "ground_state": {"method": "r²SCAN", "program": "dft", "energy_above_hull_meV_per_atom": 0, "magnetic_order": "none"}, "notes_on_the_results": {"notes": ["The crystal is so anisotropic that its polycrystal's shear modulus, and what follows from that, is only a rough guide.", "The remaining notes are on the crystal's structure and ground state.", "Learned potentials relaxed some other structures of this formula and put them higher, and DFT didn't calculate them, so one may still be lower."]}, "run_times": {"this_property": ["r²SCAN relaxation in a fixed cell for the elastic constants, 4 runs (10 atoms, 196 k-points): from 9 s to 16 s (both of those: 5 steps) on 16 vCPUs (AMD EPYC), summing to 48 s.", "r²SCAN relaxation in a fixed cell for the elastic constants (10 atoms, 196 k-points, 1 step): 7 s on 4 vCPUs (AMD EPYC 9R45).", "Together these used 13 vCPU-minutes."]}}